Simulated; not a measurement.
{"formula": "HfNiGa", "space_group": "P-62m", "property": "shifts of the vibrations at Γ with pressure", "method": {"name": "harmonic modes at Γ, from force constants by perturbation theory in r²SCAN, in cells with 2% less and more volume, with the shape and atoms relaxed", "program": "The DFT code, with our own scripts for the modes and their slopes", "known_error": "In our only test on a metal, Sb, the slope was nearly twice the measured one, while in 14 insulators without moments, half of 62 measured slopes, all under 10 cm⁻¹ per GPa, were met within 0.4."}, "notes": ["A Grüneisen parameter is −d ln ν/d ln V, and a slope is that times the frequency over the bulk modulus, both at zero pressure and 0 K.", "In our tests, two codes' Grüneisen parameters differed by up to 0.15 for lines above 170 cm⁻¹, and mostly by up to 0.4 for those from 90 to 150, and none under 90 was compared. For a line near 90 cm⁻¹ that pressure softens fast, they were −5.9 and −4.4.", "In our tests on 20 non-magnetic metals in r²SCAN, 1.5 times the k-points along each axis changed the highest line's Grüneisen parameter by 3% or less in 18, and by 10 and 14% in the other two.", "The k-points can move a metal's low modes far: in our tests a denser mesh raised one by half in one metal, and made a large imaginary one real in another.", "The values leave out spin–orbit coupling."], "caution": "Some of these results are doubtful; see the notes after them.", "values": {"highest_mode_slope_cm-1_per_GPa": 3.0, "highest_mode_gruneisen_parameter": 2.02, "least_gruneisen_parameter_of_modes_from_50_cm-1": 1.2, "modes": [{"frequency_cm-1": 101, "symmetry": "A1′", "allowed_in": "Raman", "gruneisen_parameter": 2.0, "slope_cm-1_per_GPa": 1.2, "kinetic_energy_and_motion": "Hf 86%"}, {"frequency_cm-1": 108, "symmetry": "E″", "allowed_in": "Raman", "gruneisen_parameter": 2.0, "slope_cm-1_per_GPa": 1.3, "kinetic_energy_and_motion": "Hf 98%"}, {"frequency_cm-1": 112, "symmetry": "A2′", "allowed_in": "neither Raman nor infrared", "gruneisen_parameter": 1.9, "slope_cm-1_per_GPa": 1.3, "kinetic_energy_and_motion": "Hf 71%, Ga 29%"}, {"frequency_cm-1": 116, "symmetry": "E′", "allowed_in": "Raman and infrared", "gruneisen_parameter": 1.9, "slope_cm-1_per_GPa": 1.4, "kinetic_energy_and_motion": "Hf 88%"}, {"frequency_cm-1": 153, "symmetry": "E′", "allowed_in": "Raman and infrared", "gruneisen_parameter": 1.4, "slope_cm-1_per_GPa": 1.3, "kinetic_energy_and_motion": "Ga 49%, Ni 37%"}, {"frequency_cm-1": 153, "symmetry": "A2″", "allowed_in": "infrared", "gruneisen_parameter": 1.2, "slope_cm-1_per_GPa": 1.2, "kinetic_energy_and_motion": "Ga 46%, Ni 31%, Hf 22%"}, {"frequency_cm-1": 171, "symmetry": "E′", "allowed_in": "Raman and infrared", "gruneisen_parameter": 1.88, "slope_cm-1_per_GPa": 2.0, "kinetic_energy_and_motion": "Ni 37%, Hf 37%, Ga 26%"}, {"frequency_cm-1": 171, "symmetry": "E″", "allowed_in": "Raman", "gruneisen_parameter": 1.83, "slope_cm-1_per_GPa": 1.9, "kinetic_energy_and_motion": "Ga 98%"}, {"frequency_cm-1": 182, "symmetry": "A1″", "allowed_in": "neither Raman nor infrared", "gruneisen_parameter": 1.81, "slope_cm-1_per_GPa": 2.0, "kinetic_energy_and_motion": "Ni 100%"}, {"frequency_cm-1": 185, "symmetry": "A2″", "allowed_in": "infrared", "gruneisen_parameter": 2.2, "slope_cm-1_per_GPa": 2.5, "kinetic_energy_and_motion": "Ni 81%, Hf 19%"}, {"frequency_cm-1": 205, "symmetry": "E′", "allowed_in": "Raman and infrared", "gruneisen_parameter": 2.0, "slope_cm-1_per_GPa": 2.5, "kinetic_energy_and_motion": "Ni 77%, Ga 21%"}, {"frequency_cm-1": 205, "symmetry": "A2′", "allowed_in": "neither Raman nor infrared", "gruneisen_parameter": 1.64, "slope_cm-1_per_GPa": 2.1, "kinetic_energy_and_motion": "Ga 71%, Hf 29%"}, {"frequency_cm-1": 213, "symmetry": "A1′", "allowed_in": "Raman", "gruneisen_parameter": 1.86, "slope_cm-1_per_GPa": 2.4, "kinetic_energy_and_motion": "Ga 86%"}, {"frequency_cm-1": 226, "symmetry": "E′", "allowed_in": "Raman and infrared", "gruneisen_parameter": 1.84, "slope_cm-1_per_GPa": 2.6, "kinetic_energy_and_motion": "Ni 71%, Ga 28%"}, {"frequency_cm-1": 242, "symmetry": "E′", "allowed_in": "Raman and infrared", "gruneisen_parameter": 1.98, "slope_cm-1_per_GPa": 3.0, "kinetic_energy_and_motion": "Ni 56%, Ga 43%"}, {"frequency_cm-1": 246, "symmetry": "A2″", "allowed_in": "infrared", "gruneisen_parameter": 2.02, "slope_cm-1_per_GPa": 3.0, "kinetic_energy_and_motion": "Ni 69%, Ga 31%"}], "bulk_modulus_GPa": 163, "percent_change_of_axes_for_1_percent_of_volume": {"a": 0.33, "c": 0.35}}, "structure": {"cell": {"a": 6.822, "c": 3.386}, "sites": [["Hf", "3f", 0.4018, 0, 0], ["Ni", "1a", 0, 0, 0], ["Ni", "2d", "1/3", "2/3", 0.5], ["Ga", "3g", 0.7396, 0, 0.5]], "relaxed_in": "r²SCAN", "starting_structure": "a calculated one from the Materials Project"}, "ground_state": {"method": "r²SCAN", "program": "dft", "energy_above_hull_meV_per_atom": 0, "magnetic_order": "none"}, "notes_on_the_results": {"notes": ["If it's really a metal, free electrons largely hide the infrared lines.", "Its harmonic spectrum, by frozen waves, has a mode of 52i cm⁻¹ at A, so the crystal may distort at 0 K, and all of this is for the undistorted structure."]}, "run_times": {"this_property": ["r²SCAN relaxation in a fixed cell, 7 runs (9 atoms, 960 k-points): from 14 s (2 steps) to 24 s (4 steps) on 16 vCPUs (AMD EPYC), summing to 2.1 min.", "r²SCAN DFPT Γ-point phonons with their ground state, 3 runs (9 atoms, 960 k-points): 31 to 34 min each on 16 vCPUs (AMD EPYC), summing to 99 min.", "Together these used 27 vCPU-hours."]}}